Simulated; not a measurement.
{"formula": "KGdThTe6", "space_group": "Amm2", "property": "refractive index and optical absorption", "method": {"name": "r²SCAN+rVV10 by independent particles, moved to HSE06's gap, without excitons, local fields, phonons or spin–orbit coupling", "program": "dft", "known_error": "In our test on PbTe, whose gap spin–orbit coupling nearly closes, this method falsely made it a solar cell of 28% efficiency."}, "notes": ["Spin–orbit coupling, which is left out, may change the gap and this spectrum.", "Coordinates of k are in the reciprocal axes of the conventional cell.", "The remaining notes are on the crystal's structure and ground state.", "r²SCAN+rVV10 can choose the wrong magnetic order, or give one to a crystal that really has none."], "caution": "Some of these results are doubtful; see the notes after them.", "structure": {"cell": {"a": 6.201, "b": 4.425, "c": 23.496}, "sites": [["K", "2a", 0, 0, 0], ["Gd", "2a", 0, 0, 0.1841], ["Th", "2b", 0.5, 0, 0.8192], ["Te", "2a", 0, 0, 0.7799], ["Te", "2b", 0.5, 0, 0.2257], ["Te", "4c", 0.2247, 0, 0.6048], ["Te", "4c", 0.2758, 0, 0.4015]], "relaxed_in": "r²SCAN+rVV10", "starting_structure": "a calculated one, made by putting other elements into a structure from the Materials Project or the Crystallography Open Database and relaxing it with the learned potential PET-OMat"}, "values": {"refractive_index_at_long_wavelengths": 3.11, "electronic_permittivity": 10.0, "refractive_index_at_589_nm": 3.27, "refractive_index_at_589_nm_by_polarisation": {"along a": 3.94, "along b": 2.98, "along c": 2.9}, "birefringence_at_long_wavelengths": 1.202, "birefringence_at_589_nm": 1.038, "abbe_number": null, "onset_of_direct_absorption_at_1_per_μm_eV": 1.09, "onset_above_band_gap_eV": 0.7, "onset_of_direct_absorption_at_10_per_μm_eV": 1.54, "direct_absorption_at_589_nm_per_μm": 14, "efficiency_of_an_ideal_solar_cell_0.5_μm_thick_by_direct_absorption_percent": 5.8}, "ground_state": {"method": "r²SCAN+rVV10", "program": "dft", "energy_above_hull_meV_per_atom": 37, "magnetic_order": "ferromagnetic", "kind_of_order_is_decided_in_this_method": false}, "notes_on_the_results": {"notes": ["Spin–orbit coupling takes much of r²SCAN+rVV10's gap, so this spectrum, which lacks it, may be far from the real one.", "Every transition is moved up by 0.33 eV, which makes the least direct gap 0.64 eV, as in HSE06. The band gap in HSE06 is 0.39 eV, and without phonons nothing is absorbed between the two.", "The transition across r²SCAN+rVV10's least direct gap, at the zone-boundary point k = (0.5, 0, 1), is forbidden or nearly so: its Kane energy 2|p|²/m is under 0.01 eV. The first transition at that point whose mean Kane energy is 1 eV or more lies 1.28 eV higher.", "Direct absorption that is under 1 per μm, but can still matter in a thick piece, begins at the least direct gap of 0.64 eV.", "Some polarisation reaches 1 per μm at 1.06 eV, and at 1.32 eV all of them do, a spread of 0.26 eV. By axis, it is first reached at 1.11 eV along a, 1.06 eV along b and 1.32 eV along c.", "Up to 8 eV, the mean ε₂, smoothed by 0.1 eV, has peaks of 7.7 at 1.7 eV, 9.7 at 3.5 eV, 9.4 at 4.9 eV and 8.4 at 5.9 eV.", "Light of 589 nm lies above the direct gap, so the index there is the real part of a complex one, which we haven't tested and which can change fast with the wavelength. The mean index rises by 0.2552 from 656 to 486 nm, for an Abbe number of 8.9, which doesn't count, since the crystal absorbs at or near those wavelengths.", "The mean indices, the absorption, its onsets and the efficiency are from n and k averaged over the three principal polarisations, whose permittivities are the eigenvalues of the complex tensor. The electronic permittivity is the mean of those eigenvalues in the static limit, and so needn't be the mean index squared. At 589 nm the three polarisations have indices of 2.90, 2.98 and 3.94, and coefficients 4πk/λ of 3.3, 3.5 and 35 per μm. Where the polarisations differ much, a real film or powder can be far from their mean, depending on its grains' size and orientation.", "Sunlight (AM1.5G) offers 67.0 mA/cm² above the band gap of 0.39 eV, of which a film 500 nm thick on a mirror, with no reflection at its front, absorbs 45.0 by direct transitions. With only the radiative loss of a perfect absorber with that gap, a film's efficiency would be 5.8%. That is as uncertain as the absorption near the edge.", "The shift exceeds the gap that it corrects, so the strength of the absorption near the edge is uncertain. Where that absorption is strong, the index is uncertain too, even at long wavelengths. In a magnet one shift for all transitions is crude, and those within an ion's own shell, which colour many such crystals, are missing. Local fields, which are strong in a molecule or a molecular ion, would lower the index most along its bonds, and can halve the birefringence. If p, d or f levels of Te form a band edge, spin–orbit coupling mixes them, which can brighten a weak or forbidden transition, though not one that parity forbids, and can shrink the spread between polarisations. r²SCAN+rVV10 misplaces the f levels of Gd, so the transitions from or to them are unreliable.", "The onsets share the error of HSE06's gap. In our tests on 27 semiconductors to which it gave under 1 eV, HSE06 missed the measured gap by 0.2 eV on average.", "The remaining notes are on the crystal's structure and ground state.", "The magnetic order is undecided, since the lowest states are too close to rank with confidence.", "In r²SCAN+rVV10, a gap as narrow as this crystal's is often half the real one, or less."]}, "run_times": {"this_property": ["HSE06 single point with band energies, 2 runs (9 atoms, 36 k-points, spin-polarised): 75 s (bands at 8 k-points) and 2.7 min (bands at 4 k-points) on 16 vCPUs (Intel Xeon).", "PBEsol+U single point (9 atoms, 15 k-points, spin-polarised): 7 s on 4 vCPUs (AMD EPYC).", "HSE06 single point (9 atoms, 36 k-points, spin-polarised): 72 s on 16 vCPUs (Intel Xeon).", "r²SCAN+rVV10 single point with independent-particle optics (9 atoms, 336 k-points, 168-point k-mesh for the optics, 151 bands, k·p interpolation between the k-points, spin-polarised): 3.8 min on 16 vCPUs (Intel Xeon).", "r²SCAN+rVV10 single point with independent-particle optics (9 atoms, 336 k-points, 1 k-point for the optics, 37 empty bands, spin-polarised): 2.5 min on 16 vCPUs (Intel Xeon).", "Together these used 3.0 vCPU-hours."]}}